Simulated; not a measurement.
{"formula": "Sb3SeS3", "space_group": "P-1", "property": "band gap", "method": {"name": "HSE06, without phonons or spin–orbit coupling, but for the values that name the coupling", "program": "dft", "known_error": "In our tests HSE06 closed several narrow gaps, of up to 0.3 eV, and an optical one of 0.75 eV. A zero can also be false where the real crystal has a lower symmetry."}, "notes": ["The calculation keeps the crystal's symmetry, so it could miss a gap that needs orbitals or charges to order, or atoms to pair."], "values": {"band_gap_eV": 0.0, "band_gap_with_spin_orbit_eV": 0.0}, "structure": {"cell": {"a": 6.264, "b": 7.832, "c": 8.248, "alpha": 88.68, "beta": 88.69, "gamma": 73.18}, "sites": [["Sb", "2i", 0.2327, 0.3054, 0.1444], ["Sb", "2i", 0.2638, 0.3205, 0.6832], ["Sb", "2i", 0.2583, 0.8072, 0.1735], ["Se", "2i", 0.2084, 0.0671, 0.3726], ["S", "2i", 0.1848, 0.5876, 0.368], ["S", "2i", 0.1859, 0.5831, 0.8612], ["S", "2i", 0.2046, 0.1036, 0.8916]], "relaxed_in": "r²SCAN+rVV10", "starting_structure": "a calculated one from the Alexandria database"}, "ground_state": {"method": "r²SCAN+rVV10", "program": "dft", "energy_above_hull_meV_per_atom": 97, "band_gap_eV": 0.0, "band_gap_with_spin_orbit_eV": 0.0, "magnetic_order": "none"}, "notes_on_the_results": {"notes": ["When HSE06 is made self-consistent with spin–orbit coupling, there is still no gap."]}, "run_times": {"this_property": ["HSE06 single point with band energies (14 atoms, 48 k-points, bands at 8 k-points): 4.6 min on 32 vCPUs (Intel Xeon).", "r²SCAN+SOC single point with band energies (14 atoms, 72 k-points, with a search for the band edges over many further k-points): 56 s on 16 vCPUs (AMD EPYC).", "HSE06+SOC single point with band energies (14 atoms, 48 k-points, bands at 2 k-points): 3.0 h on 16 vCPUs (AMD EPYC).", "r²SCAN single point (14 atoms, 24 k-points): 12 s on 4 vCPUs (AMD EPYC).", "r²SCAN single point (14 atoms, 240 k-points): 22 s on 16 vCPUs (AMD EPYC).", "r²SCAN single point with band energies (14 atoms, 120 k-points, bands at 322 k-points): 26 s on 16 vCPUs (AMD EPYC).", "Together these used 50 vCPU-hours."]}}